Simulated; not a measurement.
{"step": "cyclo[CCHCHCHCHCH]* → CHCHCHCHCHC*", "face": "Ni(111)", "about": "Part of a network of reactions for the thermal atomic layer deposition of Ni on itself. The slab was cut from the crystal at rev-vdW-DF2's lattice (a = 3.497 Å), and is 6.1 Å thick, with its lowest 50% of atoms held. It's a magnet in rev-vdW-DF2, with up to 0.7 μB on an atom, and the learned potentials that proposed its structures take no spin. In rev-vdW-DF2's tests of this slab with Cl, CO and an adatom, a finer k-mesh than the energies' moved an energy of adsorption by up to 0.01 eV (0.8%), a wider cell (where the site was the same) by 0.007 eV (0.4%), and more held layers by 0.01 eV (0.6%), where the percentages are of those energies' mean size. r²SCAN+rVV10 makes the clean slab a stronger magnet than rev-vdW-DF2 does (0.81 μB an atom against 0.65), and can stand apart on it: counted from CH₄ and H₂, it puts a C atom 0.48 eV higher, against at most 0.13 on the pure metals without spin.", "method": "Plane-wave PAW DFT in our DFT code. rev-vdW-DF2 made the structures and vibrations, from starts that learned potentials proposed, and r²SCAN+rVV10, optB88-vdW and RPBE are single points on those structures. optB88-vdW is close kin to rev-vdW-DF2, so their agreement shows little, and RPBE has no dispersion, so it binds large fragments too weakly. A star marks what is adsorbed. Each fragment is alone in its cell on a clean face, where a film that grows is crowded and rough. Energies are electronic, with no zero-point energy unless they say so. The slab is Ni64, with its lowest 32 atoms held, in a cell of 0.85 nm² by 22.5 Å, with a dipole correction. Its k-mesh is 2×2 shifted for structures and 3×3 shifted for energies, which are extrapolated from a Gaussian smearing of 0.2 eV. Each energy had a search for lower electronic states. rev-vdW-DF2's also tested for a magnet, and the other methods have spin only where it found one. Wavenumbers are with the slab held still, so by the reduced mass the stretch of a bond to one of its atoms is too low, by up to about half where that atom is much the lighter. Reactants and products are each at their lowest found, and apart, from runs that aren't among those timed here. Atoms count as bonded within 1.22 times the sum of their covalent radii plus 0.1 Å, and hollows of different stacking aren't told apart.", "search": "The learned potential PET-MAD began 18 scans and 40 guesses with the bonds half made, and refined the lowest, which it also tried at 24 other places. Another learned potential climbed from 32 copies of the lowest tops. DFT tried 3 of the lowest paths, and a lower one may exist. Moves between sites and conformers are taken to be faster than the step. One calculator jumped between all these structures, which is the likely cause of any warning on its trajectory's energy.", "known_errors": ["Against 15 barriers of small molecules on Ru, Rh, Ir and NiAl, derived from measurements (three are those of functionals that match molecular beams, one of them RPBE), the mean absolute error was 0.41 eV (46% of the mean size) in rev-vdW-DF2, 0.50 (55%) in r²SCAN+rVV10, 0.35 (39%) in optB88-vdW and 0.16 (18%) in RPBE. On average rev-vdW-DF2 put the 7 from the gas 0.56 eV (77%) too low, the 5 splittings on the surface 0.29 eV (31%) too low and the 3 recombinations 0.28 eV (22%) too high. In rev-vdW-DF2, 29 differences between them of over 0.2 eV (0.87 on average) were 58% off, and 86% had the right sign. So rev-vdW-DF2 missed our pass mark (0.2 eV and 25%, with differences under 50% off and 85% right in sign). RPBE met it. Trends between faces are barely tested. No measured case had a halogen, a precursor or a large ligand, or was on Mo or a silicide.", "A random 162 steps were searched again on PET-MAD alone, about three times as hard and from another seed. In rev-vdW-DF2 its top was over 0.1 eV lower (about 14% of a typical barrier) in 24, and that much higher in 11. Only 10 of the lower ones were converged saddles that lead to the products, and those were at most 0.5 eV lower.", "As a test of the program alone, VASP made r²SCAN+rVV10 single points on the same structures for 1099 steps of smaller fragments without spin. Its barriers differed from our DFT code's by a mean 0.004 eV (0.6% of their mean size), and by at most 0.03."], "outcome": "The top is a saddle that was converged on DFT's forces, with a negative curvature along its mode. DFT relaxations from its two sides gave the structures before and after it. Those could stop at 0.05 eV/Å, so either may be a shelf and no true minimum.", "top_above_the_reactants_eV": {"rev-vdW-DF2": 0.67, "r²SCAN+rVV10": 0.73, "optB88-vdW": 0.72, "RPBE": 0.72, "range": "0.06 eV, 8% of their mean size (0.06 eV without RPBE)"}, "reaction_energy_eV": {"rev-vdW-DF2": 0.11, "r²SCAN+rVV10": 0.04, "optB88-vdW": 0.17, "RPBE": 0.2, "range": "0.16 eV, 123% of their mean size (0.13 eV without RPBE)", "signs": "agree"}, "rates": {"about": "By transition-state theory, at kT/h over the highest in free energy of the top and the two sides, with no tunnelling, diffusion or count of equivalent paths. Where two fragments meet, a constant is per site, and is to be multiplied by both coverages. The adsorbate's atoms vibrate harmonically on a rigid slab, with imaginary modes and those under 50 cm⁻¹ raised to that, which understates the entropy of what is loosely bound.", "°C": [200, 300, 400], "forward": {"rev-vdW-DF2_zero_point_change_to_the_top_eV": -0.07, "rev-vdW-DF2_prefactor_over_the_top_at_300_°C_per_s": "6.6e+12", "log10_rate_constant_per_s": {"rev-vdW-DF2": [6.3, 7.5, 8.3], "r²SCAN+rVV10": [5.7, 7.0, 7.9], "optB88-vdW": [5.8, 7.1, 8.0], "RPBE": [5.8, 7.0, 7.9], "range": [0.6, 0.5, 0.4], "range_without_RPBE": [0.6, 0.5, 0.4]}}, "backward": {"rev-vdW-DF2_zero_point_change_to_the_top_eV": -0.02, "rev-vdW-DF2_prefactor_over_the_top_at_300_°C_per_s": "1.7e+13", "log10_rate_constant_per_s": {"rev-vdW-DF2": [7.4, 8.5, 9.2], "r²SCAN+rVV10": [6.1, 7.3, 8.3], "optB88-vdW": [7.6, 8.6, 9.3], "RPBE": [7.8, 8.8, 9.5], "range": [1.7, 1.5, 1.2], "range_without_RPBE": [1.5, 1.3, 1.0]}}}, "in_rev-vdW-DF2": {"apart": {"cyclo[CCHCHCHCHCH]*": "C to 3 Ni; C to 1 Ni (×5)", "CHCHCHCHCHC*": "C to 3 Ni (×2); C to 1 Ni (×4)"}, "along_the_path": {"before": {"eV_against_the_top_on_the_structures_mesh": -0.67, "parting_C1–C2_Å": 1.47, "bonded": "C to 3 Ni; C to 1 Ni (×5)"}, "top": {"eV_against_the_top_on_the_structures_mesh": 0.0, "parting_C1–C2_Å": 1.98, "bonded": "C to 3 Ni; C to 2 Ni; C to 1 Ni (×4)"}, "after": {"eV_against_the_top_on_the_structures_mesh": -0.56, "parting_C1–C2_Å": 2.81, "bonded": "C to 3 Ni (×2); C to 1 Ni (×4)"}}, "at_the_top": {"bonds_to_the_slab_Å": {"C1–Ni(s)": [1.87, 1.89, 2.08], "C2–Ni(s)": [1.9, 2.19], "C4–Ni(s)": [2.06], "C6–Ni(s)": [2.12], "C8–Ni(s)": [2.07], "C10–Ni(s)": [2.06]}, "own_bonds_Å": {"C2–C4": 1.44, "C4–C6": 1.45, "C6–C8": 1.44, "C1–C10": 1.42, "C8–C10": 1.45}, "bader_charge_e": -0.7, "bader_charges_e": {"C1": -0.38, "C2": -0.24, "C4": -0.09, "C6": -0.1, "C8": -0.1, "C10": -0.08}, "work_function_eV": {"clean": 5.33, "with_it": 4.3}, "d_band_centre_of_the_bonded_atoms_when_clean_eV": -1.46, "moment_of_the_cell_μB": {"clean": 41.45, "with_it": 39.22}, "largest_move_of_a_slab_atom_Å": 0.19, "wavenumbers_cm-1": "383i 68 171 207 273 328 382 462 480 491 527 580 698 750 799 806 816 869 929 959 1056 1115 1149 1166 1303 1330 1363 1379 2986 3006 3026 3041 3052", "structure_Å": "C1 0.00 0.00 1.32; C2 -1.83 0.69 1.58; H3 -2.32 -0.09 2.19; C4 -1.88 2.06 2.02; H5 -2.69 2.37 2.69; C6 -0.67 2.87 2.04; H7 -0.77 3.88 2.44; C8 0.64 2.28 2.12; H9 1.42 2.88 2.60; C10 0.90 0.85 2.02; H11 1.71 0.43 2.63; Ni(s) 1.52 0.67 0.07; Ni(s) 0.24 -1.50 0.19; Ni(s) -1.02 0.59 -0.13; Ni(s) -3.43 0.65 0.08; Ni(s) -2.22 2.80 0.13; Ni(s) 0.29 2.85 0.16"}}, "run_times": ["a search for a fragment's poses with the learned potential PET-MAD (75 atoms): 601 s on 16 vCPUs (AMD EPYC).", "a search for a step's saddles with the learned potential PET-MAD (75 atoms): 547 s on 16 vCPUs (Intel Xeon).", "rev-vdW-DF2 search for a saddle and its ends in our DFT code, with the learned potential PET-MAD choosing the steps, 2 runs (75 atoms): 696 to 944 s each on 16 vCPUs (AMD EPYC, Intel Xeon).", "rev-vdW-DF2 relaxation of a slab in our DFT code (64 atoms): 78 s on 16 vCPUs (AMD EPYC).", "rev-vdW-DF2 single point on a slab in our DFT code, with a search for lower electronic states, 3 runs (64 to 75 atoms): 145 to 358 s each on 16 vCPUs (AMD EPYC, Intel Xeon).", "r²SCAN+rVV10 single point on a slab in our DFT code, with a search for lower electronic states, 2 runs (64 to 75 atoms): 550 to 605 s each on 16 vCPUs (Intel Xeon).", "optB88-vdW single point on a slab in our DFT code, with a search for lower electronic states, 2 runs (64 to 75 atoms): 158 to 518 s each on 16 vCPUs (AMD EPYC, Intel Xeon).", "RPBE single point on a slab in our DFT code, with a search for lower electronic states, 2 runs (64 to 75 atoms): 110 to 316 s each on 16 vCPUs (AMD EPYC, Intel Xeon).", "searches for saddles and their ends with a learned potential, and not DFT (75 atoms): 13 s on one shared H100.", "rev-vdW-DF2 force constants of an adsorbate by finite differences in our DFT code, 2 runs (75 atoms): 640 to 1,129 s each on 16 vCPUs (AMD EPYC, Intel Xeon)."]}